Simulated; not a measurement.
{"property": "formation energy and charge levels of a defect in a 2D semiconductor or insulator", "host": "monolayer InSe (GaSe type)", "formula": "InSe", "defect": "Sb on a site of In beside O on a site of Se", "symbol": "Sb_In–O_Se", "series": ["Atoms on a site of In, beside O on a site of Se, in monolayer InSe, with what is put in changing", "Monolayers with Sb on the site of a cation beside O on the site of an anion, with the host changing"], "method": "Plane-wave PAW DFT in our DFT code, on a free-standing monolayer that repeats only in its plane, with no symmetry and no vibrations. r²SCAN+rVV10 made 77 rough relaxations in a cell of 36 sites at one k-point, from different sites, remade bonds, random moves and net spins, and from the lowest neutral shapes among 120 relaxations in a learned potential. The search had no starts from the learned potential PET-MAD. In 3,051 other cases its starts gave a neutral form over 0.1 eV (4% of a typical gap) below the other first starts' in 1.0%, and such a form of another defect in 2.4%. That test covered only neutral states. r²SCAN+rVV10 relaxed the lowest few at each charge in the main cell of 144 sites at Γ, and HSE06, which has no dispersion here, relaxed the lowest few of those, and each charge's shape at the next. r²SCAN+rVV10 also tried HSE06's lowest. rev-vdW-DF2 relaxed only r²SCAN+rVV10's lowest, or failing that HSE06's. Each of these three functionals has its own lattice, which is held. Forces were brought under 0.025 eV/Å. The charges from −2 to +2 were tried. The screened hybrid is a single point on HSE06's structure. It is r²SCAN with a share of exact exchange that follows the sheet's calculated screening, from 14% at short range to 100% at long range. Spin–orbit coupling is only in the values that name it, which are single points with any moment along the normal. Each listed charge's lowest state in the main cell was tested by our DFT code's search for lower electronic states. A charged cell is corrected to a lone defect by our own form of the dielectric-slab correction (after Komsa and others, Phys. Rev. X 4, 031044), with r²SCAN+rVV10's static polarisabilities and the far atoms' potentials.", "lab_check_and_known_error": "This kind missed its lab check for levels, sites and ionisation energies, and passed it for the type of doping. The levels were measured by tunnelling in Mo and W dichalcogenides on substrates, while these sheets are free, and are themselves uncertain by 0.1 to 0.35 eV. With spin–orbit shifts added, HSE06's one-electron levels missed 21 measured depths by 0.30 eV on average (14% of the gap, against a mark of 10%), mostly by being shallower, and ordered 87% of clearly different pairs rightly. Its charge transition levels missed 12 by 0.29 eV (15%), the screened hybrid's by 0.27 (14%), and both ordered only 55% rightly. HSE06 had the measured type of doping in 24 of 26 cases, and the site, shape or spin in 10 of 14, some of them measured on thicker crystals, and two hosts' ionisation energies missed by 3% on average. Before doubtful measurements were set aside those were 25 of 29, 10 of 15 and, for three hosts, 6%. No formation energy was checked against a measurement. In r²SCAN+rVV10, and mostly in Mo and W dichalcogenides, a cell about twice as large moved formation energies and levels by 0.02 eV on average (under 1% of the mean energy or gap), though a shallow carrier's can move by 0.2. In that functional VASP repeated 49 formation energies to 0.02 eV on average (0.7% of their mean size), and 99 levels to under 0.01 eV (0.3% of the gap). In 59 cases from across this kind, a search with three times the starts found an HSE06 state that was over 0.1 eV lower (4% of a typical gap) at 10 of 195 charges, by up to 0.85 eV, though at none in a Mo or W dichalcogenide.", "definitions": "A defect counts as named while its guests stay near their sites and no other atom leaves its own by most of a bond. Other defects of the same atoms, such as swaps, weren't searched in full. Charge transition levels are thermodynamic, between the lowest shapes and spins found at each charge, and include the weakly screened energy of charging a sheet in vacuum. Of the band gaps, only the screened hybrid's and G₀W₀'s have that energy too, so a level just beyond another method's edge (a negative depth) can be inside a free sheet's gap. The screened hybrid's depths can be a few tenths of an eV too large, as its gap is mostly wider than G₀W₀'s and lacks spin–orbit coupling. A substrate or a dielectric would narrow the gap, and make donors and acceptors shallower. A carrier spreads over the cell if its mean weight on the outer half of the atoms is over 60% of that on all. A charge that is only such a carrier isn't counted, and a method that doesn't hold a charge has no value for its levels. A defect that is positive at mid-gap acts as a donor, and one that is negative as an acceptor, while a neutral one may still be a deep trap. There two charges are given where a level lies within 0.1 eV, and a neutral defect's spread carrier counts as given up. The screening length is 2π times the in-plane polarisability. One-electron levels are Kohn–Sham eigenvalues above that method's valence band, aligned by the far atoms with no charge correction. They're among the ten bands on either side of the last filled one, less those that spread over the cell. Without spin or spin–orbit coupling each holds two electrons. HSE06's solid reservoirs have r²SCAN+rVV10's cells, which are scaled to its own minimum unless they hold layers, chains or molecules. In a limit that is rich in one of the host's elements, the monolayer sets the other's, and no further compound is considered. A method in which the monolayer is unstable against its elements has no such limits. Heights count from the bent sheet, and nearest atoms are in Å from the defect's middle, with z along the normal. Moments are Hirshfeld's. A small v is a vacancy.", "notes": ["In HSE06 the charge -1 is stable over less than 0.15 eV, which is within the method's error."], "host_values": {"lattice_constants_Å": {"HSE06": [4.039], "r²SCAN+rVV10": [4.007], "rev-vdW-DF2": [4.049]}, "bonds_in_HSE06_Å": {"In–Se": [2.65], "In–In": [2.8]}, "band_gap_eV": {"HSE06": 2.27, "screened hybrid": 3.18, "r²SCAN+rVV10": 2.07, "rev-vdW-DF2": 1.46, "r²SCAN+rVV10 with spin–orbit coupling": 2.05, "G₀W₀ from r²SCAN, on HSE06's structure": 3.02}, "valence_band_from_the_vacuum_eV": {"HSE06": -6.43, "screened hybrid": -6.95, "r²SCAN+rVV10": -6.27, "rev-vdW-DF2": -6.16, "r²SCAN+rVV10 with spin–orbit coupling": -6.24}, "static_screening_length_in_r²SCAN+rVV10_Å": 40.1, "carriers_trapped_by_the_perfect_sheet": {"about": "In the same cells and methods, the sheet with no defect was searched for a pair of holes or of electrons that traps itself, from joined atoms and broken bonds, and in HSE06 for a single carrier, from a few distortions. A positive depth means that they are lower trapped than in the band, and a negative one that the state is metastable. No barrier to trapping was calculated, and none of this was checked against a measurement.", "states": [{"carriers": "a hole", "structure_in_HSE06": "No bond is made or broken. The largest moment is 0.09 μB, on Se.", "transition": "(+1/0)", "above_the_valence_band_eV": {"HSE06": -0.24, "screened hybrid": 0.2}}, {"carriers": "two holes", "structure_in_HSE06": "One In lies 1.09 Å outwards from a site of In, with 3 Se at 2.52 Å. One In lies 1.09 Å outwards from a site of In, with 3 Se at 2.52 Å. Those two sites are 2.80 Å apart, one above the other.", "transition": "(+2/0)", "above_the_valence_band_eV": {"HSE06": -0.41, "screened hybrid": -0.05, "r²SCAN+rVV10": -0.74}}]}, "formation_energy_eV_per_formula_unit": {"HSE06": -1.29, "r²SCAN+rVV10": -1.2, "rev-vdW-DF2": -0.89}}, "formation_energy_when_neutral_eV": {"from solid Sb (R-3m), O₂ gas, solid In (I4/mmm) and solid Se (P3_121)": {"HSE06": 0.93, "r²SCAN+rVV10": 0.6, "rev-vdW-DF2": 0.1}, "on the two limits": "They are lower bounds, since a guest's own compounds with the host's elements may form first, which can raise them by several eV.", "In-rich, with Sb from solid Sb (R-3m) and O from O₂ gas": {"HSE06": -0.36, "r²SCAN+rVV10": -0.6, "rev-vdW-DF2": -0.79}, "Se-rich, with Sb from solid Sb (R-3m) and O from O₂ gas": {"HSE06": -0.36, "r²SCAN+rVV10": -0.6, "rev-vdW-DF2": -0.79}}, "energy_to_part_it_into_its_two_neutral_defects_eV": {"HSE06": 0.56, "r²SCAN+rVV10": 0.55, "rev-vdW-DF2": 0.49}, "charge_with_the_Fermi_level_at_mid_gap": {"HSE06": "0", "screened hybrid": "0", "r²SCAN+rVV10": "0", "rev-vdW-DF2": "0"}, "charges_stable_within_the_gap": {"HSE06": [2, 1, 0, -1], "screened hybrid": [2, 1, 0, -1]}, "charge_transition_levels": [{"transition": "(+2/+1)", "from_the_vacuum_eV": {"HSE06": -6.23, "screened hybrid": -6.37, "r²SCAN+rVV10": -6.33, "rev-vdW-DF2": -6.41, "r²SCAN+rVV10 with spin–orbit coupling": -6.32}, "above_the_valence_band_eV": {"HSE06": 0.2, "screened hybrid": 0.57, "r²SCAN+rVV10": -0.06, "rev-vdW-DF2": -0.25, "r²SCAN+rVV10 with spin–orbit coupling": -0.08}, "below_the_conduction_band_eV": {"HSE06": 2.07, "screened hybrid": 2.61, "r²SCAN+rVV10": 2.13, "rev-vdW-DF2": 1.71, "r²SCAN+rVV10 with spin–orbit coupling": 2.13}}, {"transition": "(+1/0)", "from_the_vacuum_eV": {"HSE06": -6.01, "screened hybrid": -6.09, "r²SCAN+rVV10": -6.01, "rev-vdW-DF2": -6.09, "r²SCAN+rVV10 with spin–orbit coupling": -6.0}, "above_the_valence_band_eV": {"HSE06": 0.43, "screened hybrid": 0.86, "r²SCAN+rVV10": 0.26, "rev-vdW-DF2": 0.07, "r²SCAN+rVV10 with spin–orbit coupling": 0.24}, "below_the_conduction_band_eV": {"HSE06": 1.84, "screened hybrid": 2.32, "r²SCAN+rVV10": 1.81, "rev-vdW-DF2": 1.39, "r²SCAN+rVV10 with spin–orbit coupling": 1.81}}, {"transition": "(0/-1)", "from_the_vacuum_eV": {"HSE06": -4.2, "screened hybrid": -4.33, "r²SCAN+rVV10": -4.22, "rev-vdW-DF2": -4.21, "r²SCAN+rVV10 with spin–orbit coupling": -4.23}, "above_the_valence_band_eV": {"HSE06": 2.23, "screened hybrid": 2.62, "r²SCAN+rVV10": 2.05, "rev-vdW-DF2": 1.94, "r²SCAN+rVV10 with spin–orbit coupling": 2.01}, "below_the_conduction_band_eV": {"HSE06": 0.03, "screened hybrid": 0.56, "r²SCAN+rVV10": 0.02, "rev-vdW-DF2": -0.48, "r²SCAN+rVV10 with spin–orbit coupling": 0.04}}, {"transition": "(-1/-2)", "from_the_vacuum_eV": {"HSE06": -3.54, "screened hybrid": -3.57, "r²SCAN+rVV10": -3.51, "rev-vdW-DF2": -3.67, "r²SCAN+rVV10 with spin–orbit coupling": -3.52}, "above_the_valence_band_eV": {"HSE06": 2.89, "screened hybrid": 3.38, "r²SCAN+rVV10": 2.76, "rev-vdW-DF2": 2.49, "r²SCAN+rVV10 with spin–orbit coupling": 2.72}, "below_the_conduction_band_eV": {"HSE06": -0.63, "screened hybrid": -0.2, "r²SCAN+rVV10": -0.68, "rev-vdW-DF2": -1.02, "r²SCAN+rVV10 with spin–orbit coupling": -0.68}}], "agreement_of_the_methods": "HSE06, r²SCAN+rVV10 and rev-vdW-DF2 agree on the sign of the formation energy from the elements, and span 0.83 eV, or 89% of the largest. HSE06, screened hybrid, r²SCAN+rVV10 and rev-vdW-DF2 agree on its charge at mid-gap. From the vacuum, the 4 functionals' (+2/+1) levels span 0.18 eV, or 8% of HSE06's gap. From the vacuum, the 4 functionals' (+1/0) levels span 0.08 eV, or 4% of HSE06's gap. From the vacuum, the 4 functionals' (0/-1) levels span 0.13 eV, or 6% of HSE06's gap. From the vacuum, the 4 functionals' (-1/-2) levels span 0.16 eV, or 7% of HSE06's gap.", "states": [{"charge": 2, "method": "HSE06", "net_spin_μB": 0, "structure": "One Sb lies 0.20 Å inwards and 0.24 Å sideways from a site of In, with 1 O at 1.96 Å, 2 Se at 2.58 Å and 1 In at 3.17 Å. One O lies 0.88 Å inwards and 0.22 Å sideways from a site of Se, with 1 Sb at 1.96 Å and 2 In at 2.33 Å. The two sites are 2.64 Å apart. The sheet bends by 0.2 Å across the cell. The Sb and the O are 1.97 Å apart.", "Bader_charges_e": ["Sb +1.18", "O -1.26"], "one_electron_levels_in_the_gap_eV": {"HSE06": ["1.63: empty, 46% on Se, 35% on In, 12% on Sb, 7% on O", "2.18: empty, 42% on Se, 38% on In, 16% on Sb, 5% on O"], "r²SCAN+rVV10 with spin–orbit coupling": ["1.24 (×2): empty", "1.74 (×2): empty", "1.86 (×2): empty"]}, "charge_correction_eV": 2.71, "nearest_atoms": ["Sb 0.00 -0.94 1.00", "O 0.00 0.94 1.58", "Se 1.84 -2.11 2.37", "Se -1.84 -2.11 2.37", "In -1.92 2.21 1.21", "In 1.92 2.21 1.21", "In 0.00 -1.16 -2.16", "Se -1.94 4.48 2.54", "Se 1.94 4.48 2.54", "Se 3.92 1.16 2.56", "Se -3.91 1.16 2.56", "In -2.05 2.33 -1.60", "In 2.05 2.33 -1.59", "In 1.97 -4.69 1.30", "In -1.97 -4.70 1.30"], "next_states_found": [{"higher_by_eV": {"HSE06": 0.14}, "net_spin_μB": 0, "structure": "One Se lies 0.99 Å from the sheet's middle plane, with 1 Sb at 2.61 Å and 2 In at 2.76 and 2.95 Å. One Sb lies 1.49 Å outwards and 0.60 Å sideways from a site of In, with 1 O at 1.98 Å and 2 Se at 2.61 and 2.65 Å. From it, that site's other neighbours are 1 In at 4.50 Å. One O lies 0.70 Å inwards and 0.11 Å sideways from a site of Se, with 1 Sb at 1.98 Å and 2 In at 2.24 and 2.32 Å. A site of Se is empty, and around it In–In is 4.50 Å, against 4.04 Å in the perfect sheet. The sheet bends by 0.3 Å across the cell. The Sb and the O are 1.97 Å apart."}]}, {"charge": 1, "method": "HSE06", "net_spin_μB": 1, "structure": "One Sb lies 0.42 Å sideways from a site of In, with 1 O at 2.05 Å, 2 Se at 2.62 and 2.79 Å and 1 In at 3.00 Å. One O lies 0.89 Å inwards and 0.12 Å sideways from a site of Se, with 1 Sb at 2.05 Å and 2 In at 2.20 and 2.26 Å. The two sites are 2.64 Å apart. The Sb and the O are 2.04 Å apart.", "largest_moments_μB": ["Se 0.24", "Sb 0.23", "In 0.11", "O 0.09", "Se 0.06"], "Bader_charges_e": ["Sb +0.98", "O -1.26"], "one_electron_levels_in_the_gap_eV": {"HSE06": ["0.46: up, filled, 47% on Se, 22% on In, 22% on Sb, 9% on O", "2.18: up, empty, 47% on Se, 37% on In, 13% on Sb", "1.32: down, empty, 46% on Se, 27% on In, 19% on Sb, 8% on O"], "r²SCAN+rVV10 with spin–orbit coupling": ["0.42: filled", "0.96: empty", "1.81: empty", "1.93: empty", "2.03: empty"]}, "charge_correction_eV": 0.68, "nearest_atoms": ["Sb 0.12 -1.00 1.31", "O -0.12 1.00 1.65", "In -1.98 2.10 1.21", "In 1.82 2.07 1.24", "Se -1.86 -2.32 2.40", "Se 2.01 -2.61 2.60", "In -0.06 -1.37 -1.67", "Se 3.82 0.93 2.58", "Se 1.90 4.34 2.58", "Se -3.96 0.97 2.56", "In -2.08 2.13 -1.58", "In 4.05 -1.41 1.38", "Se -2.00 4.36 2.57", "In -1.96 -4.88 1.31", "In 1.98 2.11 -1.55", "In -4.09 -1.30 1.25"]}, {"charge": 0, "method": "HSE06", "net_spin_μB": 0, "structure": "One Sb lies 0.48 Å outwards and 0.50 Å sideways from a site of In, with 1 O at 2.21 Å, 2 Se at 2.77 Å and 1 In at 2.97 Å. One O lies 0.94 Å inwards and 0.37 Å sideways from a site of Se, with 2 In at 2.12 Å and 1 Sb at 2.21 Å. The two sites are 2.64 Å apart. The Sb and the O are 2.21 Å apart.", "Bader_charges_e": ["Sb +0.88", "O -1.29"], "one_electron_levels_in_the_gap_eV": {"HSE06": ["0.01: filled, 66% on Se, 34% on In", "0.28: filled, 49% on Se, 25% on In, 17% on Sb, 10% on O"], "r²SCAN+rVV10 with spin–orbit coupling": ["0.01 (×2): filled", "0.30 (×2): filled", "2.04 (×2): empty"]}, "nearest_atoms": ["Sb 0.00 -1.10 1.91", "O 0.00 1.10 1.69", "In -1.88 1.99 1.25", "In 1.88 1.99 1.25", "In 0.00 -1.54 -1.03", "Se -2.06 -2.82 2.59", "Se 2.06 -2.83 2.60", "Se -1.97 4.24 2.62", "Se 1.97 4.24 2.62", "Se 3.85 0.76 2.61", "Se -3.85 0.76 2.61", "In -2.03 1.93 -1.52", "In 2.03 1.93 -1.52", "In 4.05 -1.58 1.40", "In -4.06 -1.58 1.39", "In -2.01 -5.18 1.40"]}, {"charge": -1, "method": "HSE06", "net_spin_μB": 1, "structure": "One Sb lies 0.31 Å outwards and 0.83 Å sideways from a site of In, with 1 O at 2.12 Å, 1 In at 2.90 Å and 1 Se at 3.05 Å. From it, that site's other neighbours are 1 Se at 3.17 Å. One O lies 0.98 Å inwards and 0.61 Å sideways from a site of Se, with 2 In at 2.12 Å and 1 Sb at 2.12 Å. The two sites are 2.64 Å apart. The sheet bends by 0.2 Å across the cell. The Sb and the O are 2.13 Å apart.", "largest_moments_μB": ["Sb 0.50", "Se 0.13", "Se 0.08"], "Bader_charges_e": ["Sb +0.59", "O -1.30"], "one_electron_levels_in_the_gap_eV": {"HSE06": ["0.12 (×2): up, filled, 65% on Se, 34% on In", "0.35: up, filled, 48% on Se, 24% on In, 19% on Sb, 9% on O", "1.36: up, filled, 40% on Sb, 40% on Se, 15% on In, 5% on O", "0.16 (×2): down, filled, 66% on Se, 32% on In", "0.50: down, filled, 47% on Se, 22% on Sb, 21% on In, 10% on O"], "r²SCAN+rVV10 with spin–orbit coupling": ["0.13 (×3): filled", "0.17: filled", "0.42: filled", "0.54: filled", "1.40: filled"]}, "charge_correction_eV": 0.67, "nearest_atoms": ["Sb 0.06 -1.06 1.75", "O -0.06 1.06 1.64", "In -2.00 1.77 1.22", "In 1.90 1.75 1.22", "In -0.02 -1.73 -1.07", "Se 2.00 -3.18 2.75", "Se -2.08 -3.16 2.79", "Se -2.03 4.01 2.61", "Se 1.95 4.00 2.60", "In -2.07 1.66 -1.56", "Se -3.88 0.50 2.62", "In 2.00 1.66 -1.56", "Se 3.81 0.50 2.62", "In 3.87 -1.92 1.49", "In -3.94 -1.93 1.51", "In -2.06 -5.40 1.53", "In 1.98 -5.43 1.51"]}, {"charge": -2, "method": "HSE06", "net_spin_μB": 0, "structure": "One Sb lies 0.27 Å outwards and 0.99 Å sideways from a site of In, with 1 O at 2.13 Å, 2 In at 2.85 and 2.87 Å and 1 Se at 3.00 Å. From it, that site's other neighbours are 1 Se at 3.68 Å. One O lies 1.04 Å inwards and 0.74 Å sideways from a site of Se, with 2 In at 2.04 and 2.22 Å and 1 Sb at 2.13 Å. The two sites are 2.64 Å apart. The sheet bends by 0.2 Å across the cell. The Sb and the O are 2.13 Å apart.", "Bader_charges_e": ["Sb +0.39", "O -1.30"], "one_electron_levels_in_the_gap_eV": {"HSE06": ["0.09: filled, 62% on Se, 32% on In", "0.21: filled, 65% on Se, 35% on In", "0.24: filled, 67% on Se, 31% on In", "0.61: filled, 43% on Se, 24% on In, 21% on Sb, 12% on O", "1.37: filled, 35% on Se, 34% on Sb, 26% on In, 6% on O"], "r²SCAN+rVV10 with spin–orbit coupling": ["0.03 (×4): filled", "0.07 (×2): filled", "0.12 (×2): filled", "0.22 (×2): filled", "0.29 (×2): filled", "0.64 (×2): filled", "1.38 (×2): filled"]}, "charge_correction_eV": 2.7, "nearest_atoms": ["Sb 0.26 -1.14 1.76", "O -0.26 0.92 1.61", "In -2.14 1.59 1.22", "In 1.93 1.11 1.25", "In 0.11 -1.87 -1.01", "Se 2.08 -3.32 2.75", "Se -2.27 -3.46 3.11", "Se -2.06 3.83 2.62", "Se 1.98 3.56 2.56", "In -2.08 1.46 -1.56", "In 3.99 -2.07 1.54", "Se -3.95 0.29 2.68", "In 0.02 4.80 1.33", "In -3.90 -2.18 1.62", "In 2.06 1.47 -1.50", "In -2.05 -5.54 1.67", "In 2.03 -5.58 1.54"]}], "lowest_neutral_shapes_of_the_search": [{"method": "r²SCAN+rVV10, roughly, in the small cell", "above_the_lowest_eV": 0.0, "net_spin_μB": 0, "structure": "One Sb lies 0.46 Å outwards and 0.57 Å sideways from a site of In, with 1 O at 2.19 Å, 2 Se at 2.73 and 2.81 Å and 1 In at 2.96 Å. One O lies 0.88 Å inwards and 0.39 Å sideways from a site of Se, with 2 In at 2.11 and 2.16 Å and 1 Sb at 2.19 Å. The two sites are 2.65 Å apart. The Sb and the O are 2.19 Å apart."}, {"method": "r²SCAN+rVV10, roughly, in the small cell", "above_the_lowest_eV": 0.89, "net_spin_μB": 0, "structure": "One Sb lies 0.61 Å inwards and 1.15 Å sideways from a site of In, with 2 Se at 2.60 Å and 2 In at 2.81 and 3.33 Å. One O lies 0.65 Å inwards and 0.24 Å sideways from a site of Se, with 2 In at 2.02 Å. Around a taken site of Se, In–In has closed from 4.01 to 3.51 Å. The two sites are 2.65 Å apart. The Sb and the O are 3.91 Å apart."}], "run_times": ["r²SCAN+rVV10 single point in our DFT code (36 atoms): 12 s on 4 vCPUs (AMD EPYC).", "r²SCAN+rVV10 rough relaxations of the search, up to eight in turn, in our DFT code, 16 runs (36 atoms): 36 to 852 s each on 4 vCPUs (AMD EPYC 9755).", "relaxations with a learned potential, and not DFT (36 atoms): 7 s on one shared H100.", "r²SCAN+rVV10 single point in our DFT code, 5 runs (144 atoms): 93 to 414 s each on 16 vCPUs (AMD EPYC, AMD EPYC 9755, Intel Xeon 6975P-C).", "r²SCAN+rVV10 relaxation in our DFT code, 4 runs (144 atoms): 391 to 554 s each on 16 vCPUs (AMD EPYC 9755).", "r²SCAN+rVV10 relaxation in our DFT code, in which at least one calculation stopped for want of memory, 3 runs (144 atoms): 229 to 521 s each on 16 vCPUs (AMD EPYC 9755).", "r²SCAN+rVV10 relaxation in our DFT code, 3 runs (144 atoms): 25 to 26 s each on one H100.", "HSE06 single point in our DFT code (144 atoms): 19 s on one H100.", "HSE06 relaxation in our DFT code, 18 runs (144 atoms): 19 to 53 s each on one H100.", "HSE06 search for a lower electronic state in our DFT code, 5 runs (144 atoms): 70 to 94 s each on one H100.", "r²SCAN+rVV10 search for a lower electronic state in our DFT code, in which at least one calculation stopped for want of memory, 5 runs (144 atoms): 225 to 407 s each on 16 vCPUs (AMD EPYC 9755, Intel Xeon 6975P-C).", "r²SCAN+rVV10 search for a lower electronic state in our DFT code, 5 runs (144 atoms): 19 to 27 s each on one H100.", "screened hybrid single point in our DFT code (144 atoms): 60 s on one H200.", "screened hybrid single point with a search for a lower electronic state in our DFT code, 5 runs (144 atoms): 103 to 237 s each on one H100.", "rev-vdW-DF2 single point in our DFT code (144 atoms): 96 s on 16 vCPUs (AMD EPYC).", "rev-vdW-DF2 relaxation with a search for a lower electronic state in our DFT code, 5 runs (144 atoms): 358 to 1,718 s each on 16 vCPUs (AMD EPYC 9755).", "r²SCAN+rVV10 spin–orbit single point in our DFT code (144 atoms): 19 s on one H200.", "r²SCAN+rVV10 spin–orbit single point with a search for a lower electronic state in our DFT code, 5 runs (144 atoms): 21 to 65 s each on one H100.", "r²SCAN+rVV10 single point in our DFT code, in which at least one calculation stopped for want of memory, 2 runs (144 atoms): 231 to 278 s each on 16 vCPUs (AMD EPYC 9755).", "r²SCAN+rVV10 single point in our DFT code, 2 runs (144 atoms): 15 s each on one H100."]}